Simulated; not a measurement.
{"property": "binding energies and charge levels of a defect pair", "host": "rock-salt MgO", "formula": "MgO", "space_group": "Fm-3m", "defect": "Al on a site of Mg next to an interstitial H", "symbol": "Al_Mg–H_i", "method": "The defects' values and the gaps are calculated by DFT, and not measured. The main ones are the hybrid HSE06's, with PBE0's and r²SCAN's beside them where those were obtained. The program is the DFT code, a plane-wave PAW code, at 420 eV, with one mean-value k-point in each supercell. In every functional the cell is held at r²SCAN's lattice, and the host's sites and the distances between them are r²SCAN's. At each charge r²SCAN relaxed many starts in the small cell (sites, bonds made or broken, spins and random moves), and the best of those in the main cell. HSE06 then relaxed the best few at the charges that might be stable, with further starts where a carrier might settle on one atom. PBE0, whose gap is wider, relaxed HSE06's lowest states again. Charged cells have Kumagai and Oba's correction (Phys. Rev. B 89, 195205), by our own code, with the static permittivity. Band edges are the perfect crystal's in the same functional, a hybrid's from a coarse mesh plus r²SCAN's change to a fine one, and they aren't shifted to the measured gap. As a check of the size, r²SCAN's lowest structures were relaxed again in the large cell. There is no spin–orbit coupling, dispersion term or vibrational energy. Each run's spin is collinear and fixed. Open shells with no net spin were tried only on dangling bonds in a covalent crystal, or where some moments had turned over by themselves. Holes on separate anions were mostly tried only with parallel spins, so their net spin is undecided.", "known_error": "Against 60 measured levels of pairs, most of them in Si and none a deep one in an oxide, this method's HSE06 missed by 0.09 eV on average and by at most 0.42, so close levels or spins may be in the wrong order, and 14 of the 60 came out metastable or at or beyond a band's edge. Against 18 measured binding energies HSE06 missed by 0.21 eV on average and by at most 0.74, nearly always binding too strongly. Other functionals' values weren't checked against measurements. Levels in wide-gap oxides and nitrides are probably less sure, since they move with the share of exact exchange. The large cell moved about 95% of r²SCAN's levels and bindings by 0.09 eV or less, though it tends to move a layered host's further. Searching 61 defects again, with three times the random moves, found a lower state in HSE06 for 5 of them, by 0.2 to 0.5 eV, and at 7 of 183 stable charges.", "definitions": "The two parts are nearest neighbours of their kinds of site, and an interstitial lies beside its partner or on an atom beside it. A binding energy is the separate parts' energy less the pair's, so it's positive where they attract. At a fixed charge the parts share it in the cheapest way that their counted states allow, which may leave a hole (h⁺) or an electron (e⁻) to the crystal. At a given Fermi level each has its own stable charge, and electrons come and go at that level. A neutral defect is the lowest of its neutral state and its charged ones with their carriers given to the crystal, at the band's edge or self-trapped. Each charge has the lowest sites, shape and spin that were found for it, so a level may join states on unlike sites. Levels are thermodynamic. Stable charges, structures and unlabelled values are HSE06's. A level at or just beyond an edge is of a localised state, and may lie inside the real gap, above all where HSE06's is too narrow. Another functional's values are for the same charges, from its own valence band, and may lie outside its own gap. They're left out where no such state was obtained in it, or its lowest isn't counted. A state isn't counted if a carrier has over 30% of its weight spread on the far half of the atoms, so shallow, hydrogen-like levels are missing, and such a donor or acceptor shows as charged across the gap. Nor is one in which the host breaks down at an extreme charge, by joining its anions with more holes than the parts bring or by further atoms leaving their sites, though most that have a milder charge's shape do count, as do most pairs with v_O at +2. Such states weren't searched in full. A state's energy is its cell's less the perfect cell's, with its electrons exchanged at the valence band's top and no reservoir for its atoms. Its nearest atoms are in Å from its middle. An atom's moment is the spin in its share of the cell, which can be a neighbour's dangling bond's. A small v is a vacancy.", "notes_with_values_in_HSE06_unless_they_name_another_method": [], "band_gap_eV": {"HSE06": 6.54, "PBE0": 7.28, "r2SCAN": 5.68}, "binding_energies": {"at_fixed_charge": [{"reaction": "Al_Mg(+1) + H_i(+1) → Al_Mg–H_i(+2)", "binding_eV": {"HSE06": -0.32, "PBE0": -0.32, "r2SCAN": -0.33, "r2SCAN_in_the_large_cell": -0.34}}, {"reaction": "Al_Mg(+1) + H_i(-1) → Al_Mg–H_i(0)", "binding_eV": {"HSE06": 0.71, "PBE0": 0.71, "r2SCAN": 0.71, "r2SCAN_in_the_large_cell": 0.68}}], "by_fermi_level_in_HSE06": [{"fermi_level": "the valence band's top", "reaction": "Al_Mg(+1) + H_i(+1) → Al_Mg–H_i(+2)", "binding_eV": {"HSE06": -0.32}}, {"fermi_level": "mid-gap", "reaction": "Al_Mg(+1) + H_i(+1) → Al_Mg–H_i(+2)", "binding_eV": {"HSE06": -0.32}}, {"fermi_level": "the conduction band's bottom", "reaction": "Al_Mg(+1) + H_i(-1) → Al_Mg–H_i(0)", "binding_eV": {"HSE06": 0.71}}], "between_neutral_defects_in_HSE06": {"binding_eV": {"HSE06": 3.08}, "with_their_carriers_in_the_crystal": ["Al_Mg(+1)"]}}, "stable_charges_in_HSE06": [2, 0], "charge_transition_levels": [{"transition": "(+2/0)", "above_valence_band_eV": {"HSE06": 4.33, "PBE0": 4.71, "r2SCAN": 3.51, "r2SCAN_in_the_large_cell": 3.51}, "below_conduction_band_in_HSE06_eV": 2.21}], "levels_of_metastable_charges_between": [{"transition": "(+2/+1)", "above_valence_band_eV": {"HSE06": 5.1, "r2SCAN": 4.11}, "below_conduction_band_in_HSE06_eV": 1.44}, {"transition": "(+1/0)", "above_valence_band_eV": {"HSE06": 3.56, "r2SCAN": 2.9}, "below_conduction_band_in_HSE06_eV": 2.98}], "parts_alone": {"Al_Mg": {"stable_charges_in_HSE06": [1], "charge_transition_levels": []}, "H_i": {"stable_charges_in_HSE06": [1, -1], "charge_transition_levels": [{"transition": "(+1/-1)", "above_valence_band_eV": {"HSE06": 4.84, "PBE0": 5.23, "r2SCAN": 4.03, "r2SCAN_in_the_large_cell": 4.02}, "below_conduction_band_in_HSE06_eV": 1.7}], "levels_of_metastable_charges_between": [{"transition": "(+1/0)", "above_valence_band_eV": {"HSE06": 5.52, "r2SCAN": 4.54}, "below_conduction_band_in_HSE06_eV": 1.02}, {"transition": "(0/-1)", "above_valence_band_eV": {"HSE06": 4.17, "r2SCAN": 3.51}, "below_conduction_band_in_HSE06_eV": 2.37}]}}, "states": [{"method": "HSE06", "charge": 2, "stable_for_fermi_levels_eV": [0.0, 4.33], "net_spin_μB": 0, "structure": "One H lies between the sites, with 1 O at 0.97 Å. One Al lies on a 6-fold site of Mg, with 6 O at 1.96 to 1.98 Å. Those two atoms are 2.64 Å apart.", "energy_eV": {"HSE06": 1365.462}, "of_which_Kumagai_Oba_correction_eV": 0.69, "nearest_atoms": ["H -0.76 0.76 -0.76", "Al 0.76 -0.76 0.76", "O -1.32 1.33 -1.31", "Mg 0.96 1.40 -1.39", "Mg -1.40 -0.96 -1.39", "Mg -1.39 1.39 0.96", "O 2.72 -0.76 0.76", "O 0.76 -2.72 0.76", "O 0.76 -0.76 2.73", "O 0.73 -0.72 -1.21", "O 0.73 1.22 0.73", "O -1.21 -0.73 0.73", "Mg -1.32 1.32 -3.50", "Mg -3.50 1.32 -1.32", "Mg -1.32 3.50 -1.32"], "next_state_found": {"method": "HSE06", "higher_by_eV": {"HSE06": 0.24}, "net_spin_μB": 0, "structure": "One Al lies on a 6-fold site of Mg, with 6 O at 1.88 to 2.13 Å. One H lies between the sites, with 1 O at 0.97 Å. Those two atoms are 2.78 Å apart."}}, {"method": "HSE06", "charge": 1, "stable_for_fermi_levels_eV": null, "net_spin_μB": 1, "structure": "One Al lies on a 6-fold site of Mg, with 6 O at 1.89 to 1.99 Å. One H lies between the sites, with 4 Mg at 1.84 to 1.91 Å and 4 O at 1.91 to 1.98 Å. Those two atoms are 3.50 Å apart. Its largest moments, in μB, are 0.50 on H, 0.13 on O, 0.13 on O, 0.10 on O and 0.10 on O.", "energy_eV": {"HSE06": 1370.562}, "of_which_Kumagai_Oba_correction_eV": 0.169}, {"method": "HSE06", "charge": 0, "stable_for_fermi_levels_eV": [4.33, 6.54], "net_spin_μB": 0, "structure": "One Al lies on a 6-fold site of Mg, with 6 O at 1.79 to 2.02 Å. One H lies between the sites, with 4 Mg at 1.72 to 1.89 Å. Those two atoms are 3.48 Å apart.", "energy_eV": {"HSE06": 1374.123}, "of_which_Kumagai_Oba_correction_eV": 0, "nearest_atoms": ["Al 0.48 1.60 0.47", "H -0.48 -1.60 -0.47", "Mg 0.42 -2.77 0.42", "Mg -1.61 -0.60 0.43", "Mg 0.43 -0.60 -1.61", "O 0.60 -0.17 0.60", "Mg -1.59 -2.64 -1.59", "O 0.46 3.53 0.45", "O 0.45 1.56 -1.53", "O -1.53 1.56 0.45", "O 0.46 1.62 2.49", "O 2.50 1.62 0.45", "O -1.81 -2.84 0.57", "O 0.57 -2.84 -1.81", "O -1.76 -0.45 -1.76"], "next_state_found": {"method": "HSE06", "higher_by_eV": {"HSE06": 0.27}, "net_spin_μB": 0, "structure": "One Al lies on a 6-fold site of Mg, with 1 H at 1.53 Å and 3 O at 1.85 Å. One H lies between the sites, with 1 Al at 1.53 Å, 3 Mg at 1.96 to 1.97 Å and 4 O at 2.03 to 2.33 Å. Those two atoms are 1.53 Å apart."}}], "search": {"charges_tried": [-2, -1, 0, 1, 2], "r2SCAN_relaxations_in_the_small_cell": 282, "r2SCAN_relaxations_in_the_main_cell": 34, "HSE06_relaxations": 9}, "host_crystal": {"lattice": "relaxed in r²SCAN", "primitive_cell_Å": ["2.1022 -2.1022 0.0000", "-2.1022 0.0000 -2.1022", "2.1022 2.1022 0.0000"], "atoms_Å": ["Mg 0.0000 0.0000 0.0000", "O 2.1022 0.0000 0.0000"], "static_permittivity_in_r2SCAN_xx_yy_zz": [9.8, 9.8, 9.8], "supercells": {"small": {"atoms": 78, "nearest_image_Å": 9.9}, "main": {"atoms": 160, "nearest_image_Å": 12.6, "matrix": [[1, 4, 5], [-1, -2, 3], [3, -2, -1]], "k_point": [0.23, -0.23, -0.25]}, "large": {"atoms": 350, "nearest_image_Å": 16}}}, "run_times": ["search of many r²SCAN relaxations, four at a time, in the small cell, 9 runs (78 to 79 atoms): 520 to 935 s each on 16 vCPUs (AMD EPYC).", "r²SCAN relaxation, in the main cell, 35 runs: 43 to 239 s each on 8 vCPUs (AMD EPYC).", "HSE06 band edges, in the primitive cell (2 atoms): 10 s on 32 vCPUs (AMD EPYC).", "r²SCAN band edges, in the primitive cell, 2 runs (2 atoms): 6 to 21 s each on 32 vCPUs (AMD EPYC).", "HSE06 relaxation, in the main cell, 10 runs: 5 to 10 s each on one H100.", "r²SCAN relaxation, in the large cell, 3 runs: 5 to 6 s each on one H100.", "PBE0 relaxation, in the main cell, 3 runs: 5 s each on one H100.", "PBE0 band edges, in the primitive cell (2 atoms): 7 s on 32 vCPUs (AMD EPYC)."]}